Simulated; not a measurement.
{"material": "amorphous In₅₃Sn₃₈Ge₉ oxide", "family": "amorphous oxide semiconductors", "design": {"base": "In", "second": "Sn", "second_percent": 38, "third": "Ge", "third_percent": 9, "fourth": null, "fourth_percent": 0}, "nominal_atomic_percent": {"Ge": 3.29, "In": 19.38, "O": 63.44, "Sn": 13.89}, "method": "One cell of this glass, which learned potentials quenched from the melt and DFT then relaxed. One cell's values scatter about the glass's. Springs kept the hot anions from pairing. So fast a quench leaves more disorder than a real glass has, and the composition may really crystallise or unmix. VASP then calculated the cells in r²SCAN+rVV10 at one k-point, without spin. A cell counts as relaxed if no force is over 0.15 eV/Å. A learned potential proposes how the ions follow a strain or a field, and directions in which it slides are pinned. That can leave one cell's modulus a fifth too high. The moduli are Voigt's averages, an upper bound. Neighbours are counted within 1.32 times the cation's usual distance to its three nearest anions, and their means are over the cations. The mean bond length averages each kind of bond's median. The formation energy is from the elements' crystals and molecules, whose runs had their own cutoff and k-meshes, with no correction. The electrons' responses are plain r²SCAN's. ε∞ is from our DFT code, by perturbation theory on a 3×3×3 mesh, with the cells as VASP had relaxed them. The ions' part of κ is VASP's, with Born charges from a finite field at one k-point. The spectrum is VASP's, of independent electrons on a 3×3×3 mesh, with the empty bands raised by HSE06's shift. Tauc's line is fitted where α is 30,000 to 200,000 per cm, and no gap is given where it ends well below the cells' lowest transitions. The index is at 633 nm, from our DFT code's ε∞, with that spectrum's dispersion.", "check_against_measurements": {"summary": "Against measurements on dense films and bulk glasses of oxides and oxynitrides, this method's mean error, and its root-mean-square error in a change, were: density 1% low and 5% (45 cases); Young's modulus 18% low and 21% (29 cases); index 1% high and 3% (34 cases); dielectric constant κ 3% low and 37% (76 cases); Tauc gap 13% low and 23% (31 cases, and 1 with no value). Over amorphous materials of all sorts, they were 1% high and 2% for 50 bond lengths, and 1% high and 13% for 53 coordination numbers. No formation energy or thermal conductivity was compared. Those cases had ε∞ from VASP's finite field at one k-point, so the index and κ with our DFT code's ε∞ haven't been compared with measurements.", "properties": {"density": {"bar": "met", "least_change_taken_as_resolved": "12%"}, "Young's modulus": {"bar": "missed, with an error in a change of 21% (23% among films), against a bar of 11% and 64% for predicting no change", "least_change_taken_as_resolved": "26%"}, "refractive index": {"bar": "missed, with an error in a change of 4.1% among films, against a bar of 3.5% and 19% for predicting no change", "least_change_taken_as_resolved": "7%"}, "dielectric constant κ": {"bar": "missed, with an error in a change of 37% (45% among films), against a bar of 15% and 90% for predicting no change", "least_change_taken_as_resolved": "57%"}, "mean bond length": {"bar": "missed, with an error in a change of 2.7% among films, against a bar of 2% and 22% for predicting no change", "least_change_taken_as_resolved": "4%"}, "mean coordination number": {"bar": "missed, with an error in a change of 13% (15% among films), against a bar of 10% and 69% for predicting no change", "least_change_taken_as_resolved": "17%"}}}, "atoms_in_the_cell": {"Ge": 3, "In": 18, "O": 61, "Sn": 14}, "density_g_per_cm3": 6.57, "youngs_modulus_gpa": 114.655, "mean_coordination": 5.771, "mean_bond_length_angstrom": 2.093, "formation_energy_ev_per_atom": -1.769, "static_dielectric_constant": 15.143, "refractive_index": 2.133, "bulk_modulus_gpa": 117.339, "shear_modulus_gpa": 42.873, "electronic_dielectric_constant": 4.297, "hse06_gap_between_levels_at_gamma_ev": 2.267, "failures": [], "structure_from_the_learned_potential": {"cubic_cell_side_angstrom": 10.758, "positions_angstrom": {"Ge": [[7.245, 1.919, 3.555], [0.064, 9.878, 2.36], [6.549, 9.37, 6.223]], "In": [[9.112, 9.247, 9.706], [5.532, 4.448, 3.762], [6.93, 6.715, 8.618], [3.021, 6.315, 2.892], [7.378, 6.535, 1.028], [9.117, 0.633, 6.22], [7.771, 9.255, 3.22], [3.719, 1.929, 10.032], [8.735, 4.312, 5.768], [4.22, 5.621, 10.325], [5.601, 9.479, 0.455], [1.131, 2.905, 7.83], [1.795, 7.989, 0.074], [5.743, 3.833, 8.118], [6.839, 3.487, 0.592], [3.705, 1.872, 2.366], [1.05, 10.311, 8.142], [1.759, 3.923, 4.648]], "O": [[1.944, 9.855, 6.234], [3.334, 3.992, 3.215], [9.163, 5.84, 1.902], [7.55, 7.933, 7.022], [2.132, 4.753, 6.859], [8.909, 1.519, 4.268], [3.066, 8.392, 3.865], [6.09, 8.56, 4.636], [10.349, 0.74, 1.684], [9.845, 9.515, 7.6], [7.588, 4.846, 7.666], [8.927, 6.3, 5.067], [2.331, 1.615, 0.825], [8.798, 4.471, 10.39], [10.327, 4.189, 4.134], [3.232, 7.5, 6.57], [8.057, 2.539, 2.053], [2.586, 2.285, 6.004], [10.687, 7.996, 4.445], [7.35, 3.603, 4.391], [6.173, 5.062, 1.907], [10.328, 4.444, 7.476], [4.774, 0.151, 9.862], [0.159, 6.867, 10.01], [5.381, 2.269, 3.829], [10.161, 2.048, 9.194], [0.035, 3.226, 1.164], [7.38, 10.743, 7.148], [8.197, 7.447, 10.058], [7.366, 10.281, 10.12], [0.244, 10.374, 4.029], [3.963, 3.842, 9.224], [1.103, 2.176, 3.703], [5.115, 1.794, 7.648], [5.348, 10.735, 5.462], [4.403, 10.329, 1.94], [2.73, 6.616, 9.113], [6.77, 0.269, 3.12], [9.419, 8.88, 2.054], [4.999, 2.547, 0.882], [5.229, 7.791, 9.898], [0.32, 1.197, 6.622], [0.451, 7.286, 6.939], [1.051, 4.372, 9.658], [2.502, 9.205, 9.198], [0.959, 5.968, 1.967], [6.55, 8.244, 1.854], [3.335, 0.66, 4.119], [5.062, 6.128, 7.792], [1.639, 6.062, 4.518], [8.5, 2.53, 6.894], [5.381, 9.323, 7.616], [1.922, 1.385, 8.984], [8.418, 9.539, 5.219], [4.952, 3.88, 6.044], [6.268, 5.233, 10.098], [1.474, 9.192, 1.675], [7.049, 2.478, 9.372], [0.111, 10.257, 10.084], [3.406, 6.864, 0.99], [4.52, 6.101, 4.451]], "Sn": [[3.9, 5.625, 6.277], [0.981, 5.893, 8.313], [1.529, 0.71, 5.037], [8.827, 3.439, 8.674], [10.354, 6.192, 3.507], [0.528, 1.461, 10.756], [4.553, 1.813, 5.706], [1.746, 8.038, 5.35], [9.402, 7.995, 6.173], [6.336, 0.547, 8.723], [10.036, 2.466, 2.849], [3.966, 8.146, 8.359], [4.598, 9.734, 3.801], [10.564, 5.129, 0.442]]}}, "structure_relaxed_by_dft": {"cubic_cell_side_angstrom": 10.755, "positions_angstrom": {"Ge": [[7.25, 1.917, 3.554], [0.054, 9.866, 2.376], [6.551, 9.373, 6.222]], "In": [[9.122, 9.227, 9.713], [5.531, 4.444, 3.756], [6.925, 6.716, 8.616], [3.019, 6.31, 2.889], [7.376, 6.533, 1.025], [9.119, 0.63, 6.22], [7.756, 9.236, 3.223], [3.719, 1.928, 10.024], [8.732, 4.315, 5.772], [4.206, 5.616, 10.318], [5.602, 9.482, 0.455], [1.148, 2.91, 7.828], [1.792, 8.002, 0.073], [5.74, 3.838, 8.114], [6.839, 3.489, 0.592], [3.703, 1.862, 2.368], [1.051, 10.317, 8.14], [1.751, 3.925, 4.654]], "O": [[1.951, 9.856, 6.237], [3.328, 3.99, 3.226], [9.159, 5.841, 1.905], [7.538, 7.924, 7.015], [2.133, 4.758, 6.849], [8.913, 1.524, 4.275], [3.063, 8.388, 3.867], [6.072, 8.548, 4.636], [10.347, 0.737, 1.693], [9.853, 9.504, 7.595], [7.59, 4.848, 7.662], [8.915, 6.303, 5.066], [2.333, 1.59, 0.829], [8.798, 4.473, 10.392], [10.318, 4.192, 4.128], [3.214, 7.495, 6.57], [8.063, 2.564, 2.059], [2.594, 2.28, 6.018], [10.675, 8.001, 4.434], [7.34, 3.602, 4.411], [6.181, 5.064, 1.913], [10.331, 4.449, 7.478], [4.774, 0.149, 9.861], [0.154, 6.874, 10.003], [5.378, 2.264, 3.815], [10.165, 2.052, 9.2], [0.048, 3.229, 1.162], [7.394, 10.733, 7.171], [8.204, 7.433, 10.054], [7.373, 10.265, 10.119], [0.24, 10.374, 4.049], [3.948, 3.839, 9.209], [1.102, 2.175, 3.712], [5.118, 1.789, 7.646], [5.399, 0.005, 5.437], [4.404, 10.335, 1.941], [2.728, 6.613, 9.104], [6.8, 0.272, 3.07], [9.407, 8.864, 2.052], [4.991, 2.559, 0.878], [5.226, 7.794, 9.885], [0.324, 1.207, 6.627], [0.438, 7.277, 6.932], [1.062, 4.377, 9.662], [2.493, 9.201, 9.19], [0.962, 5.969, 1.97], [6.543, 8.237, 1.845], [3.334, 0.647, 4.134], [5.064, 6.124, 7.777], [1.636, 6.067, 4.52], [8.506, 2.527, 6.894], [5.352, 9.334, 7.588], [1.927, 1.385, 8.983], [8.404, 9.539, 5.217], [4.945, 3.877, 6.037], [6.255, 5.221, 10.089], [1.469, 9.169, 1.699], [7.056, 2.469, 9.375], [0.117, 10.248, 10.09], [3.398, 6.861, 0.987], [4.53, 6.108, 4.442]], "Sn": [[3.901, 5.63, 6.262], [0.981, 5.897, 8.31], [1.53, 0.713, 5.046], [8.828, 3.439, 8.675], [10.345, 6.193, 3.506], [0.527, 1.454, 0.004], [4.561, 1.818, 5.706], [1.736, 8.044, 5.345], [9.391, 7.996, 6.168], [6.345, 0.552, 8.733], [10.038, 2.468, 2.846], [3.96, 8.149, 8.349], [4.591, 9.727, 3.8], [10.566, 5.136, 0.445]]}}, "run_times": ["r²SCAN response to a field in our DFT code, 4 runs (96 to 104 atoms): 34 to 38 s each on one H100."]}